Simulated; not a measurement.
{"formula": "Pt9Cu2Zn", "space_group": "P4/mmm", "property": "optical response and colour of a metal", "method": {"name": "r²SCAN", "program": "dft", "known_error": "In our tests on 21 metals, its reflectance near 633 nm missed the measured one by 4 percentage points in the median, but by 19 to 28 in copper, TiN and AuAl₂, and in an earlier test by 38 in VN."}, "notes": ["The spectrum is that of independent particles, without local fields or spin–orbit coupling. The free electrons' damping isn't calculated, but taken as 0.1 eV. The transitions between bands are smeared by 0.1 eV, and their lifetimes, which would smooth peaks and dips, are left out.", "A reflectance is a flat surface's at normal incidence, and the colour is that of its mirror reflection in daylight. They and ε are means over polarisations. The film is free-standing and has that mean ε, and the sunlight is AM1.5G. The sphere is far smaller than the wavelength, and a value for a range is a mean over photon energy.", "The lowest plasmon is taken as the first energy at which ε₁ rises through zero with an ε₂ under 2, or under 5 if that zero is sharp. The strongest peak of energy loss can lie far higher. Over 8 eV ε₁ often grazes zero, so the plasmon can be many eV wide, and another zero could have counted. Its energy hasn't been tested against measurement."], "values": {"unscreened_plasma_energy_of_free_electrons_eV": 5.52, "least_unscreened_plasma_energy_over_polarisations_eV": 5.3, "polarisation_of_plasmon_and_onset": "none, as they are those of the mean ε", "lowest_plasmon_eV": 21.32, "interband_onset_eV": null, "reflectance_percent": {"450 nm": 67, "550 nm": 70, "633 nm": 74, "650 nm": 74}, "permittivity_at_633_nm": {"ε1": -19, "ε2": 23}, "interband_ε2": {"0.5 eV": 108, "0.75 eV": 82, "1 eV": 69, "1.25 eV": 36, "1.5 eV": 29, "2 eV": 21, "3 eV": 10, "5 eV": 4.5}, "plasmonic_quality_−ε1/ε2_at_633_nm": 0.83, "colour_CIELAB": {"L*": 87, "a*": 1, "b*": 3, "C*": 3}, "sunlight_absorbed_by_an_opaque_piece_percent": 24, "daylight_through_a_10_nm_film_percent": 20, "width_of_hyperbolic_range_eV": 0.0, "absorption_of_a_small_sphere_in_water_um2_per_um3": {"400 to 700 nm": 14, "700 to 1350 nm": 2.5}, "mean_interband_ε2_from_800_to_2500_nm": 61}, "structure": {"cell": {"a": 3.874, "c": 11.622}, "sites": [["Pt", "1a", 0, 0, 0], ["Pt", "2e", 0, 0.5, 0.5], ["Pt", "2g", 0, 0, 0.3339], ["Pt", "4i", 0, 0.5, 0.1682], ["Cu", "2h", 0.5, 0.5, 0.3348], ["Zn", "1c", 0.5, 0.5, 0]], "relaxed_in": "r²SCAN", "starting_structure": "a calculated one from the Alexandria database"}, "ground_state": {"method": "r²SCAN", "program": "dft", "energy_above_hull_meV_per_atom": 0, "magnetic_order": "none"}, "notes_on_the_results": {"notes": ["The free electrons' plasma energy is 5.52 eV (5.6 across c and 5.3 along c). The mean ε₁ first rises through zero at 5.73 eV, but with an ε₂ of 4.1 that is too damped to count as a plasmon. With such a loss a zero counts only if its width is under a fifth of its energy, and this one's width is 5.10 eV. The lowest zero that is sharp, or has little loss, is the plasmon at 21.32 eV.", "Up to 8 eV, the mean ε₂ of the transitions between bands has a local peak of 5.1 at 6.3 eV. It is already over 1 at 0.3 eV, the lowest energy that is looked at, so no onset is given. A clear window, in which it stays under 1 just above the plasmon, is looked for only where the plasmon lies under 5 eV.", "The absorption of a small sphere of it in water has no strong, clear peak between 0.5 and 5 eV, but rises to 111 μm² per μm³ by 5 eV. The sphere's plasmon needs ε₁ near −3.5 and a small ε₂.", "From 5.71 eV to 5.79 eV, ε₁ is negative for one polarisation and positive for another. But to count as hyperbolic it has to be larger in size than ε₂ in both, and no such range is 0.05 eV wide. Within that stretch it comes nearest at 5.74 eV, where ε is 0.06 + 4.1i across c and −0.06 + 4.1i along c."]}, "run_times": {"this_property": ["r²SCAN single point with independent-particle optics (12 atoms, 384 k-points, 192-point k-mesh for the optics, 207 bands, k·p interpolation between the k-points): 3.1 min on 4 vCPUs (Intel Xeon)."]}}